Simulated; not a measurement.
{"formula": "Sr4CoSbO8", "space_group": "Cmmm", "property": "altermagnetism and spin splitting", "method": {"name": "r²SCAN+U (U = 2.3 eV on Co)", "program": "dft", "known_error": "Its classing of a given order agreed with a second analysis for all 137 antiferromagnets in our tests, so it is as sure as the calculated order and structure."}, "notes": ["These values belong to the calculated collinear order, which may well not be the real one, and another order would have others.", "The values leave out spin–orbit coupling.", "The remaining notes are on the crystal's structure and ground state.", "In our tests on oxides, the gap in r²SCAN with a U missed measured ones by 0.5 eV on average, and was about as often too wide as too narrow.", "r²SCAN+U can choose the wrong magnetic order, or give one to a crystal that really has none."], "structure": {"cell": {"a": 5.641, "b": 12.405, "c": 5.635}, "sites": [["Sr", "4i", 0, 0.3553, 0], ["Sr", "4j", 0, 0.142, 0.5], ["Co", "2a", 0, 0, 0], ["Sb", "2c", 0.5, 0, 0.5], ["O", "4i", 0, 0.1568, 0], ["O", "4j", 0, 0.3383, 0.5], ["O", "8o", 0.2547, 0, 0.2549]], "relaxed_in": "r²SCAN+U (U = 2.3 eV on Co)", "starting_structure": "a calculated one, made by putting other elements into a structure from the Materials Project or the Crystallography Open Database and relaxing it with the learned potential PET-OMat"}, "values": {"is_altermagnet": false, "largest_spin_moment_within_a_sphere_μB": 2.99}, "ground_state": {"method": "r²SCAN+U", "program": "dft", "energy_above_hull_meV_per_atom": 0, "magnetic_order": "antiferromagnetic", "kind_of_order_is_decided_in_this_method": false}, "notes_on_the_results": {"notes": ["In the calculated order, spins are opposed in all of the Co–Co pairs at 5.64 Å and in half at 6.81 Å. The real crystal's pattern can be another.", "It isn't an altermagnet, since a translation takes one spin's atoms to the other's, which makes the two spins' bands the same at every k-point. None of the orders that were searched is one."]}}